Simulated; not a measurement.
{"formula": "Ba3MgNb2O9", "space_group": "P-3m1", "property": "the electronic and static permittivities, Born charges and optical vibrations at Γ", "method": {"name": "the dielectric response, starting from the crystal as relaxed in HSEsol", "program": "our DFT code", "run_in": "HSEsol", "by_quantity": ["birefringence: HSEsol, of the electrons alone, at long wavelengths; in size", "refractive index: HSEsol, of the electrons alone, at long wavelengths"], "in_general": "Perturbation theory gives the electronic permittivity and, except in most magnets, the Born charges. Where it can't take the ground state's functional, another stands in. Harmonic vibrations give the ions' part. Against measurements, r²SCAN's electronic permittivity was typically 5% off (HSE06's 2%), at worst 31% high or 66% low, and the top frequency 3%. Across 120 crystals, r²SCAN's static permittivity was typically 4% off below 20, and 21% above. Our DFT code gives the electrons' response and force constants. A repeat uses VASP. Our own scripts take slopes where runs give only forces or Berry phases, impose symmetry and sum rules, find the modes, and apply Gonze and Lee's formulas.", "caveats": ["Our DFT code calculated the response to a field and the vibrations at Γ by perturbation theory in HSEsol, for the relaxed crystal. The force constants come from a coarser k-mesh than usual, and are corrected by the change that r²SCAN shows between the two. The field's k-mesh was a little too coarse. So the response is corrected by two thirds of the change that r²SCAN shows from that mesh to a converged one, since HSE06's electronic permittivity changed by about that share in our tests.", "Those differ slightly, which adds to the error of any difference between the runs, and can by itself fail a check."]}, "structure": {"cell": {"a": 5.721, "c": 7.024}, "sites": [["Ba", "1a", 0, 0, 0], ["Ba", "2d", "1/3", "2/3", 0.334], ["Mg", "1b", 0, 0, 0.5], ["Nb", "2d", "1/3", "2/3", 0.8218], ["O", "3e", 0.5, 0, 0], ["O", "6i", 0.1719, 0.8281, 0.6749]], "relaxed_in": "HSEsol", "starting_structure": "a measured one from the Crystallography Open Database"}, "values": {"electronic_permittivity": 4.3, "static_permittivity": 34.9, "refractive_index": 2.074, "birefringence": 0.028, "lowest_optical_vibration_at_Γ_in_cm⁻¹": 101, "highest_vibration_at_Γ_without_the_longitudinal_shift_in_cm⁻¹": 826, "highest_vibration_at_Γ_with_the_longitudinal_shift_in_cm⁻¹": 829}, "notes_on_the_results": {"notes": ["Our DFT code calculated the response to a field and the vibrations at Γ by perturbation theory in HSEsol, for the relaxed crystal. The force constants come from a coarser k-mesh than usual, and are corrected by the change that r²SCAN shows between the two. The field's k-mesh was a little too coarse. So the response is corrected by two thirds of the change that r²SCAN shows from that mesh to a converged one, since HSE06's electronic permittivity changed by about that share in our tests. Uncorrected, its mean is 4.28.", "Electronic permittivity ε∞, with the ions held: 4.34 in the plane of a and b and 4.23 along c, with a mean of 4.30. Well below the gap and above the vibrations, the mean gives a refractive index of 2.074, and the birefringence is 0.028, with the lower index for a field along c.", "Born charges in e, as means over directions: Ba1 +2.73 (principal values +2.10, +3.05 and +3.05), Ba2 +2.78, Mg +2.81, Nb +6.54, O1 −2.93 (principal values −5.07, −1.89 and −1.83), O2 −2.57 (principal values −3.67, −2.02 and −2.01).", "Static permittivity, with the ions free and the cell held: 39.4 in the plane of a and b and 26.0 along c, with a mean of 34.9. Of the 30.6 that the ions add to the mean, 10.4 comes from the vibration at 212 cm⁻¹ (kinetic energy 56% O and 39% Nb), 9.93 from that at 141 cm⁻¹ (44% Ba, 41% O and 14% Nb) and 3.25 from that at 285 cm⁻¹ (42% O, 36% Mg and 21% Nb). The lowest vibration that adds 0.1 or more is at 101 cm⁻¹ (95% Ba), and adds 0.65. The polar vibrations' mean frequency, weighted by what each adds and taken over inverse squares, is 173 cm⁻¹.", "Optical vibrations at Γ, without the longitudinal shift, run from 101 to 826 cm⁻¹, and number 42. The lowest one's kinetic energy is 95% Ba, and the highest one's 99% O. With the field that a long polar wave brings, the highest frequency in any direction is 829 cm⁻¹."]}, "run_times": {"this_calculation": ["Our DFT code, HSEsol DFPT Γ-point phonons with their ground state (15 atoms, 18 k-points): 8.5 min on 16 vCPUs (Intel Xeon).", "Our DFT code, r²SCAN DFPT Γ-point phonons with their ground state (15 atoms, 18 k-points): 33 s on 4 vCPUs (Intel Xeon).", "Our DFT code, r²SCAN DFPT Γ-point phonons with their ground state (15 atoms, 4×4×4 k-mesh): 28 s on 16 vCPUs (AMD EPYC).", "Our DFT code, HSEsol single point (15 atoms, 18 k-points): 12 s on 16 vCPUs (AMD EPYC).", "Our DFT code, HSEsol DFPT permittivity and Born charges with their ground state (15 atoms, 18 k-points): 2.4 min on 16 vCPUs (AMD EPYC).", "Our DFT code, r²SCAN DFPT permittivity and Born charges with their ground state (15 atoms, 18 k-points): 53 s on 4 vCPUs (Intel Xeon).", "Our DFT code, r²SCAN DFPT permittivity and Born charges with their ground state (15 atoms, 4×4×4 k-mesh, 4×4×4 k-mesh for the density and further k-points of its own for the field's response): 9 s on 16 vCPUs (AMD EPYC).", "Together these used 3.2 vCPU-hours."]}}